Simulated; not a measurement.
{"formula": "BeS", "space_group": "F-43m", "property": "an insulator's band gap by Slater's half-occupation idea, a semilocal stand-in for GW", "method": {"name": "the DFT-1/2 method, starting from the crystal as relaxed in r²SCAN", "program": "VASP 6.6.1; Quantum ESPRESSO 7.5 for the free atoms' tabulated potentials", "run_in": "PBEsol-1/2", "in_general": "Ferreira, Marques and Teles's method (2008) adds to PBEsol the change in an atom's potential on losing half an electron, cut off to give the widest gap. It is self-consistent, without spin–orbit coupling. Against Tran and Blaha's measured gaps (2017), ours average 0.3 eV too wide for 32 semiconductors (at worst 1.0), and too narrow for five wide-gap oxides (0.5), seven wide-gap halides (1.0), and copper(I) oxide and halides (0.9). Quantum ESPRESSO's atomic code gives that change in the potential, and VASP the levels. Our own scripts trim the change, add it to the PAW data, choose the shells and radii, and find the band edges.", "caveats": ["Its base functional and its rule for d shells were kept here partly because the alternatives overshot measured gaps further, and this crystal may have been among those compared."]}, "structure": {"cell": {"a": 4.869}, "sites": [["Be", "4a", 0, 0, 0], ["S", "4c", 0.25, 0.25, 0.25]], "relaxed_in": "r²SCAN", "starting_structure": "a measured one from the Crystallography Open Database"}, "values": {"band_gap_in_PBEsol-1/2_in_eV": 4.75, "excess_of_the_least_direct_gap_over_the_band_gap_in_PBEsol-1/2_in_eV": 2.12}, "notes_on_the_results": {"notes": ["Band gap in PBEsol-1/2, by VASP, on the structure that r²SCAN gave: 4.75 eV, indirect, from Γ to X. The least direct gap is 6.88 eV, at Γ.", "In plain PBEsol, the valence top's projection on the atoms' orbitals is 91% S p. Half an electron was taken from S 3p.", "The radius was scanned on a coarser k-mesh, where plain PBEsol gives a gap of 2.94 eV. With S 3p's potential cut off at 1.57, 1.83 and 2.14 Å, the gap is 4.67, 4.72 and 4.26 eV, so 1.72 Å was taken, at the peak of a curve through those.", "With the correction, the projection is 93% S p at the valence top, and 42% Be p, 37% S d and 21% S s at the conduction bottom.", "Band gap in r²SCAN itself, by our DFT code in the ground state: 3.59 eV, indirect, from Γ to X."]}, "run_times": {"this_calculation": ["VASP, PBEsol-1/2 ground state and band-edge search, with the coarser runs that choose the correction (2 atoms, 7×7×7 k-mesh): 18 s on 16 vCPUs (Intel Xeon)."]}}